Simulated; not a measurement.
{"formula": "Fe6CoPd", "space_group": "R-3m", "property": "plasma frequency and Fermi velocity", "method": {"name": "r²SCAN", "program": "The DFT code and BoltzTraP2 26.3.1", "known_error": "In our tests on 28 metals, its plasma frequencies missed the measured ones by 13% in the median and were mostly too high, most of all in the magnets Fe and FeSn, at 1.7 and 2.6 times the measured."}, "notes": ["BoltzTraP2 interpolated the bands from 512 irreducible k-points. The sums over the Fermi surface are at 300 K, without spin–orbit coupling. The plasma frequency is Drude's, unscreened. All electrons are taken to have one mean free path λ, which isn't calculated. Correlations that make electrons heavier are left out.", "These are the figures of the magnetic order that is given, and can change much with that order.", "The remaining notes are on the crystal's structure and ground state.", "r²SCAN puts the magnetic metals Cr, Fe and Co too low in energy beside many of their compounds, so one that has been made can seem unstable, most of all where that element is among its competing phases.", "r²SCAN can give a metal moments that are too large, or that the real one lacks, and can choose the wrong order."], "values": {"plasma_frequency_eV": 5.54, "rms_fermi_velocity_1e5_m_per_s": 6.42, "resistivity_times_mean_free_path_1e-16_ohm_m2": 14.0, "lowest_plasma_frequency_eV": 5.46, "highest_plasma_frequency_eV": 5.67, "resistivity_times_mean_free_path_along_best_axis_1e-16_ohm_m2": 13.4, "resistivity_times_mean_free_path_along_worst_axis_1e-16_ohm_m2": 14.3, "spin_polarisation_of_current_percent": 88}, "structure": {"cell": {"a": 4.096, "c": 20.116}, "sites": [["Fe", "6c", 0, 0, 0.1206], ["Fe", "6c", 0, 0, 0.2503], ["Fe", "6c", 0, 0, 0.3713], ["Co", "3a", 0, 0, 0], ["Pd", "3b", 0, 0, 0.5]], "relaxed_in": "r²SCAN", "starting_structure": "a calculated one from the Alexandria database"}, "ground_state": {"method": "r²SCAN", "program": "dft", "energy_above_hull_meV_per_atom": 46, "magnetic_order": "ferromagnetic"}, "notes_on_the_results": {"notes": ["The plasma frequency is 5.46 eV in the ab plane and 5.67 along c, with a root mean square of 5.54.", "The resistivity times λ is 14.3 × 10⁻¹⁶ Ω m² in the ab plane and 13.4 along c, with a harmonic mean of 14.0.", "The mean plasma frequency is 5.37 eV for the majority spin and 1.34 eV for the minority spin, which add in squares. In these sums the two spins have 0.13 and 0.22 states per eV and atom, with root-mean-square velocities of 10.1 and 1.97 × 10⁵ m/s. With one relaxation time, the current's spin polarisation is 88%, in favour of the majority spin."]}, "run_times": {"this_property": ["r²SCAN single point with band energies, 6 runs (8 atoms, 864 k-points, spin-polarised): from 12 s (bands at 98 k-points) to 39 s (bands at 320 k-points) on 16 vCPUs, summing to 2.4 min.", "BoltzTraP2, band interpolation and Boltzmann transport, 3 runs (8 atoms, 12 bands): from 31 s (213 irreducible k-points) to 34 s (512 irreducible k-points) on 4 vCPUs, summing to 99 s.", "Together these used 45 vCPU-minutes."]}}